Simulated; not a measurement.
{"formula": "SrLaAgS3", "space_group": "Pnma", "property": "spin–orbit splittings at the band edges", "method": {"name": "r²SCAN with spin–orbit coupling", "program": "dft", "known_error": "In our tests on 11 semiconductors with no atom heavier than tellurium, r²SCAN's split-off energies were typically 5% under the measured ones (in Carrier and Wei, arXiv:cond-mat/0403409), while its gaps are usually too narrow, and its spin splittings have had only one test against measurement (Sakano et al., arXiv:1205.3005)."}, "notes": ["The bands, and so the gap, were made self-consistent with spin–orbit coupling, with no atom moved.", "The crystal has an inversion, which with time reversal keeps every level twofold, so no band's spins are split.", "The remaining notes are on the crystal's structure and ground state.", "r²SCAN+rVV10 puts Cu's and Ag's filled d levels too high, so such a compound's gap is typically 0.6 to 1.1 eV too narrow, and can close."], "structure": {"cell": {"a": 13.469, "b": 4.126, "c": 10.883}, "sites": [["Ag", "4c", 0.0014, 0.25, 0.0878], ["Sr", "4c", 0.2717, 0.25, 0.5395], ["La", "4c", 0.4837, 0.25, 0.827], ["S", "4c", 0.1161, 0.25, 0.8832], ["S", "4c", 0.1465, 0.25, 0.2379], ["S", "4c", 0.3907, 0.25, 0.0645]], "relaxed_in": "r²SCAN+rVV10", "starting_structure": "a calculated one from the Open Quantum Materials Database"}, "values": {"r²SCAN_gap_without_the_coupling_eV": 1.95, "r²SCAN_gap_with_the_coupling_eV": 1.94, "valence_top_at": "Γ", "conduction_bottom_at": "Γ", "valence_spin_splitting_meV": 0, "valence_spin_splitting_coefficient_α_eV_Å": 0, "conduction_spin_splitting_meV": 0, "conduction_spin_splitting_coefficient_α_eV_Å": 0}, "ground_state": {"method": "r²SCAN+rVV10", "program": "dft", "energy_above_hull_meV_per_atom": 70, "magnetic_order": "none"}, "notes_on_the_results": {"notes": ["Without the coupling, neither edge is a threefold level that lies clear of the other bands, so no split-off energy is given."]}, "run_times": {"this_property": ["r²SCAN single point (24 atoms, 20 k-points): 8 s on 4 vCPUs (AMD EPYC).", "r²SCAN single point (24 atoms, 72 k-points): 7 s on 16 vCPUs (AMD EPYC).", "r²SCAN single point with band energies (24 atoms, 20 k-points, bands at 36 k-points): 9 s on 16 vCPUs (AMD EPYC).", "r²SCAN single point with band energies (24 atoms, 20 k-points, bands at 9 k-points): 13 s on 4 vCPUs (AMD EPYC).", "r²SCAN+SOC single point with band energies (24 atoms, 20 k-points, with a search for the band edges over many further k-points): 20 s on 16 vCPUs (AMD EPYC).", "Together these used 11 vCPU-minutes."]}}